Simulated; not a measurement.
{"formula": "MgTi2Pt3", "space_group": "Cmmm", "property": "orbital make-up of the electronic states", "method": {"name": "r²SCAN, with Löwdin's projections of the states", "program": "our DFT code", "known_error": "In our tests on 61 crystals, our DFT code and VASP agreed within 0.05 eV on a centre and 1 point on a share nine times in ten, but another choice of orbitals often changes a share by 10 to 60% of itself, and typically moves a centre by 0.1 eV, or by 0.3 for an early metal's d and 0.7 for a metal's p."}, "notes": ["Our DFT code projects the states on free atoms' orbitals, made orthogonal by Löwdin's method, and our own script averages over energy, so counts and shares are approximate.", "A shell's centre is the mean energy of the middle 80% of its filled states, over all its element's atoms, and its marks are the means around their 10% and 90% points. Its count includes its share of the bonds, so a formally empty shell has one too.", "Energies are from the Fermi level, and states are counted down to −12 eV, or −17 for Ti 3d. A shell may have gaps between its marks, so its centre is a mean and needn't be a level. Weight in a distant band can pull a mark far out, and the centre too.", "Densities of states are of both spins, and are converged to about 5%, except beside narrow peaks and in dips. Those at the Fermi level are averaged over about 0.1 eV, so beside a steep edge they take in its tail.", "The rest of the states lies in shells that aren't named, such as most elements' outer s, or in no orbital, as between the atoms. Most metals' empty p shells aren't projected on, so their neighbours' counts and shares take in part of that weight.", "These states are calculated without spin–orbit coupling, which would split Pt 5d.", "The remaining notes are on the crystal's structure and ground state.", "r²SCAN can give a metal moments that are too large, or that the real one lacks, and can choose the wrong order."], "caution": "The crystal's structure or ground state is in some doubt; see the notes after the results.", "values": {"filled_shells": {"Ti 3d": {"electrons_per_atom": 2.9, "centre_eV": -2.43, "lower_mark_eV": -5.5, "upper_mark_eV": -0.4}, "Pt 5d": {"electrons_per_atom": 9.0, "centre_eV": -4.18, "lower_mark_eV": -5.8, "upper_mark_eV": -2.4}}, "states_at_the_fermi_level_per_eV_per_atom": 0.54, "mean_states_per_eV_per_atom_in_ranges_from_the_fermi_level": {"−1.5 to 0 eV": 0.53, "−0.3 to 0 eV": 0.44, "0 to 0.3 eV": 0.68, "0 to 1.5 eV": 0.99}, "shares_at_the_fermi_level_percent": {"Ti 3d": 64, "Pt 5d": 23, "the rest": 13}, "states_at_the_fermi_level_per_eV_per_atom_of_its_element": {"Ti 3d": 1.02, "Pt 5d": 0.25}}, "structure": {"cell": {"a": 4.074, "b": 12.192, "c": 7.455}, "sites": [["Mg", "4i", 0, 0.3295, 0], ["Ti", "2a", 0, 0, 0], ["Ti", "2d", 0, 0, 0.5], ["Ti", "4j", 0, 0.3355, 0.5], ["Pt", "4l", 0, 0.5, 0.2403], ["Pt", "8n", 0, 0.1639, 0.2524]], "relaxed_in": "r²SCAN", "starting_structure": "a calculated one from the Alexandria database"}, "ground_state": {"method": "r²SCAN", "program": "our DFT code", "energy_above_hull_meV_per_atom": 32, "magnetic_order": "antiferromagnetic", "kind_of_order_is_decided_in_this_method": false}, "notes_on_the_results": {"notes": ["Within 1.5 eV of the Fermi level the density of states, per eV and atom and averaged over about 0.1 eV, is highest (1.22) at +0.85 eV. Within 1.5 eV of the Fermi level it is lowest (0.40) at −0.35 eV.", "The remaining notes are on the crystal's structure and ground state.", "The magnetic order is undecided, since the lowest states are too close to rank with confidence."]}, "run_times": {"this_property": ["Our DFT code, r²SCAN single point with density of states (24 atoms, 243 k-points, 1,445-point k-mesh for the density of states, spin-polarised): 4.9 min on 16 vCPUs (AMD EPYC)."]}}